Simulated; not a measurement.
{"formula": "Bi6Ti3TeO18", "space_group": "P1", "property": "doping limits", "method": {"name": "r²SCAN supercells of the charged native defects, at one k-point, corrected for their size, and set against HSE06's band edges", "program": "VASP 6.6.1, with our DFT code for the band edges and the permittivity, and pydefect 0.10.1 for the correction", "known_error": "Where two crystals' limits differed by 0.75 eV or more, the one with the lower value had reached the higher measured carrier density in 26 of 26 p-type pairs, mostly against three oxides, and 36 of 47 n-type ones, and in wide gaps the limits can be too hopeful by 0.7 eV or more."}, "notes": ["A limit is the Fermi level at which the first of these native defects costs nothing, and says nothing of whether a dopant dissolves or is shallow."], "values": {"host_band_gap_eV": 3.75, "p_type_limit_above_valence_band_eV": 1.84, "n_type_limit_below_conduction_band_eV": 1.47, "growth_for_these_limits": "the best for each doping"}, "structure": {"cell": {"a": 5.355, "b": 5.39, "c": 13.001, "alpha": 90.06, "beta": 101.88, "gamma": 90.17}, "sites": [["Bi", "1a", 0, 0, 0], ["Bi", "1a", 0.069, 0.4882, 0.2043], ["Bi", "1a", 0.2771, 0.4822, 0.6084], ["Bi", "1a", 0.4698, 0.5054, 0.0008], ["Bi", "1a", 0.6044, -0.0001, 0.2019], ["Bi", "1a", 0.7654, 0.0079, 0.6141], ["Ti", "1a", 0.1909, 0.0474, 0.4177], ["Ti", "1a", 0.3586, 0.0377, 0.7761], ["Ti", "1a", 0.8703, 0.5439, 0.7802], ["Te", "1a", 0.6909, 0.5577, 0.4242], ["O", "1a", 0.0495, 0.0741, 0.2794], ["O", "1a", 0.0679, 0.281, 0.7287], ["O", "1a", 0.1135, 0.7778, 0.7322], ["O", "1a", 0.2752, 0.2644, 0.098], ["O", "1a", 0.287, 0.7645, 0.0971], ["O", "1a", 0.3372, 0.0809, 0.5824], ["O", "1a", 0.3895, 0.3635, 0.4119], ["O", "1a", 0.3886, 0.0427, 0.9122], ["O", "1a", 0.4837, 0.8557, 0.4077], ["O", "1a", 0.5686, 0.3401, 0.7514], ["O", "1a", 0.6441, 0.84, 0.7543], ["O", "1a", 0.6802, 0.5479, 0.2782], ["O", "1a", 0.6973, 0.5858, 0.5755], ["O", "1a", 0.7744, 0.2676, 0.0978], ["O", "1a", 0.7858, 0.7655, 0.0991], ["O", "1a", 0.9228, 0.287, 0.4628], ["O", "1a", 0.9734, 0.5407, 0.9157], ["O", "1a", 0.9861, 0.7785, 0.452]], "relaxed_in": "r²SCAN", "starting_structure": "a guess, made by putting other elements into another crystal's structure, and relaxing or resizing it with learned potentials"}, "ground_state": {"method": "r²SCAN", "program": "our DFT code", "energy_above_hull_meV_per_atom": 0, "magnetic_order": "none"}, "notes_on_the_results": {"notes": ["The limits are from vacancies of Bi, Ti, Te and O; the vacancy of a whole TeO₆ ion; interstitial Bi, Ti, Te and O; the antisites O on Ti, O on Bi, O on Te, Ti on O, Ti on Bi, Bi on O, Bi on Ti, Te on O, Te on Ti, Te on Bi, Ti on Te and Bi on Te. Of the sites of Bi and O, only three each were calculated. Net charges are in brackets, with any spin. With its electrons paired, each is taken at its usual charges, or, if it has none, at growing charges of both signs, up to one that is too great for it, and beyond 4 only as far as its ions' full charges lead. Unpaired electrons are tried where one of those states has a level for them. A listed state needn't be the defect's stable one anywhere in the gap, and at a high charge may include carriers that the host traps beside it. No molecular ion was calculated as an interstitial. The supercell has 112 atoms, and its images lie 10.8 Å apart. There, at one mean-value k-point, away from Γ, VASP relaxed 247 defect structures with PBEsol, and then, with r²SCAN, each defect's best at each charge that it held. A relaxation stops, often at its first step in the second functional, once it is predicted to gain under 4 meV more in the first or 8 meV in the second, and that gain is counted. One that runs out of steps may have up to 50 meV left. The size correction (after Kumagai and Oba) uses a static permittivity of 50 to 73 by axis.", "Aligned by the mean electrostatic potential, HSE06's valence-band top lies 0.53 eV below r²SCAN's, and its conduction-band bottom 0.39 eV above r²SCAN's, whose gap is 2.83 eV with the supercell's settings. These values leave out spin–orbit coupling, which narrows the ground state's gap by 0.03 eV. HSE06 can make a gap this wide too narrow, and both limits too hopeful. In our tests the limits were up to 0.7 eV too hopeful in main-group oxides and nitrides, and the gaps fell shortest in salts, while those of titanates and a tantalate were about right. The chemical potentials are bounded by the crystal's competing phases, calculated in our DFT code with r²SCAN at 0 K, and by O₂ at 1000 K and 1 bar, with free energies from CODATA and the NIST-JANAF tables. Any lower form of its own formula is ignored.", "p-type limit: 1.84 eV, counted from the valence-band top into the gap. With the Fermi level there, Te on Ti (2+) costs nothing. This is in the growth that favours p-type doping most, with chemical potentials, counted from the elements at 0 K, of −1.66 eV for Bi, −7.88 eV for Ti, −1.62 eV for Te and −1.10 eV for O, in equilibrium with O₂ gas at 1000 K and 1 bar, solid Bi₆Te₂O₁₅ and solid Bi₄Ti₃O₁₂ from the Materials Project.", "In that growth, with the Fermi level at the valence-band top, the formation energies, in the order in which the donors would pin it, are −3.67 eV for Te on Ti (2+), −7.47 eV for the TeO₆ vacancy (6+), −2.36 eV for the O vacancy (2+), −4.39 eV for interstitial Ti (4+), −6.58 eV for interstitial Te (6+), −6.23 eV for Te on O (6+), −6.13 eV for Ti on O (6+), −1.02 eV for Te on Bi (+), −4.93 eV for interstitial Te (5+, spin 1/2), −7.59 eV for Te on O (8+), −6.28 eV for Te on O (7+, spin 1/2), −2.49 eV for Te on Bi (3+), −4.12 eV for Bi on O (5+), −3.57 eV for interstitial Bi (5+), −3.50 eV for Ti on O (5+, spin 1/2), −2.76 eV for interstitial Te (4+), −2.18 eV for interstitial Bi (4+, spin 1/2), −2.67 eV for Te on O (5+, spin 1/2), −1.03 eV for Te on Bi (2+, spin 1/2), −1.24 eV for interstitial Bi (3+), −1.53 eV for Ti on O (4+), −0.33 eV for Bi on Ti (+), −1.31 eV for Te on O (4+), −1.21 eV for Bi on O (4+, spin 1/2), −0.02 eV for Ti on Bi (+), 0.22 eV for Bi on O (3+), 1.09 eV for Ti on O (3+, spin 1/2), 1.12 eV for Te on O (3+, spin 1/2), 4.80 eV for O on Ti (5+, spin 1/2), 2.44 eV for Te on O (2+), 4.89 eV for O on Ti (4+), 2.74 eV for Ti on O (2+), 3.05 eV for Bi on O (2+, spin 1/2), 5.26 eV for O on Ti (3+, spin 1/2), 4.90 eV for O on Ti (2+, spin 1), 5.63 eV for Bi on O (+), 5.66 eV for O on Ti (+, spin 1/2) and 6.57 eV for O on Bi (+). Where a defect costs more at a greater charge, by these energies it never takes that charge with the Fermi level in the gap. For a lower form of Ti on O (6+) and a lower form of Te on O (8+) there is only a rough estimate from PBEsol, by which each would pin the Fermi level later. Te on Ti (2+) has 6 O at 1.86 to 1.99 Å, where Ti had 5 O at 1.74 to 2.04 Å.", "n-type limit: 1.47 eV, counted from the conduction-band bottom into the gap. With the Fermi level there, Ti on Te (2−) costs nothing. This is in the growth that favours n-type doping most, with chemical potentials, counted from the elements at 0 K, of −1.45 eV for Bi, −7.39 eV for Ti, −0.75 eV for Te and −1.30 eV for O, in equilibrium with solid Bi₆Te₂O₁₅, solid Bi₂Ti₄O₁₁ from the Materials Project and solid Bi₂O₂(TeO₃) from the Materials Project.", "In that growth, with the Fermi level at the conduction-band bottom, the formation energies, in the order in which the acceptors would pin it, are −2.94 eV for Ti on Te (2−), −3.52 eV for the Bi vacancy (3−), −6.23 eV for the Te vacancy (6−), −4.05 eV for the Ti vacancy (4−), −2.74 eV for Bi on Te (3−), −5.51 eV for O on Te (8−), −4.08 eV for O on Te (6−), −1.79 eV for interstitial O (3−, spin 1/2), −2.96 eV for the Te vacancy (5−, spin 1/2), −1.70 eV for the Ti vacancy (3−, spin 1/2), −2.20 eV for O on Ti (4−), −3.15 eV for O on Ti (6−), −2.52 eV for O on Te (5−, spin 1/2), −0.96 eV for Bi on Te (2−, spin 1/2), −0.90 eV for interstitial O (2−), −2.00 eV for O on Bi (5−), −1.19 eV for O on Bi (3−), −0.76 eV for O on Ti (3−, spin 1/2), −0.12 eV for O on Te (4−), 0.05 eV for Bi on Ti (−), 1.62 eV for Te on O (4−), 0.99 eV for O on Bi (2−, spin 1/2), 0.52 eV for Bi on Te (−), 1.66 eV for O on Te (3−, spin 1/2), 2.11 eV for O on Ti (2−), 4.74 eV for Ti on O (4−), 4.07 eV for Ti on O (3−, spin 1/2), 1.47 eV for interstitial O (−, spin 1/2), 4.81 eV for Bi on O (3−), 4.23 eV for Te on O (2−), 4.63 eV for O on Te (2−), 5.06 eV for Ti on O (2−), 5.87 eV for Bi on O (2−, spin 1/2), 3.87 eV for O on Bi (−), 4.31 eV for O on Ti (−, spin 1/2), 6.17 eV for Te on O (−, spin 1/2) and 6.95 eV for Bi on O (−). Where a defect costs more at a greater charge, by these energies it never takes that charge with the Fermi level in the gap. For a lower form of Ti on O (4−) there is only a rough estimate from PBEsol, by which it would pin the Fermi level later. Ti on Te (2−) has 6 O at 1.83 to 2.21 Å, where Te had 6 O at 1.89 to 1.97 Å.", "O on Bi (3+), O on Bi (2+), O on Te (2+) and O on Te (+) are left out, since each doesn't hold that charge here, and takes electrons from the valence band or from distant atoms. O on Ti (5−), O on Bi (4−), O on Te (7−), Ti on O (−) and Te on O (3−) are left out, since each doesn't hold that charge here, and gives electrons to the conduction band or to distant atoms. Whether a defect holds a charge was tested only in PBEsol or r²SCAN, so a state that is left out might be held with the Fermi level between r²SCAN's band edge and HSE06's. One of the runs for each of O on Ti (6−) and O on Bi (5−) gave no usable energy, so a cheaper form may have been missed. A hole or an electron in a wide orbital that is made of a band's own states is taken to move with that band's edge from r²SCAN to HSE06. The formation energies above include that change, which is 1.06 eV for O on Ti (4+), 1.06 eV for O on Ti (3+, spin 1/2), 1.60 eV for O on Ti (5+, spin 1/2), 1.06 eV for O on Bi (+) and 0.53 eV for the Te vacancy (5−, spin 1/2).", "The remaining notes are on the crystal's structure and ground state.", "Without spin–orbit coupling, a wide gap in r²SCAN of an oxide of Bi is typically within about 10% of the measured edge of absorption."]}, "run_times": {"this_property": ["Our DFT code, r²SCAN single point (28 atoms, 30 k-points): 14 s on 16 vCPUs (AMD EPYC).", "Our DFT code, HSE06 single point with band energies (28 atoms, 30 k-points, bands at 5 k-points): 8.2 min on 16 vCPUs (AMD EPYC).", "Our DFT code, r²SCAN single point with band energies (28 atoms, 60 k-points, bands at 4 k-points): 24 s on 16 vCPUs (AMD EPYC).", "Our DFT code, r²SCAN DFPT Γ-point phonons, permittivity and Born charges with their ground state (28 atoms, 40 k-points, further k-points of its own for the field's response): 3.9 min on 16 vCPUs (AMD EPYC).", "Our DFT code, r²SCAN DFPT Γ-point phonons with their ground state (28 atoms, 168 k-points): 23 min on 16 vCPUs (AMD EPYC).", "pydefect, finite-size charge corrections, 320 runs: 2 to 4 s each on 4 vCPUs, summing to 14 min.", "Its runs, timed or not, include those on the perfect crystal, and any on an element, but not those behind its hull of competing phases."]}}